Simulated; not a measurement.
{"formula": "La8RuAu2", "space_group": "C2/m", "property": "Bader charges", "method": {"name": "r²SCAN, with Bader's analysis of the density", "program": "our DFT code", "known_error": "In our tests on over 100 crystals, our DFT code's and VASP's mean charges of an element differed by 0.01 e in the median, and by about 0.3 e at most, in perchlorates, where our DFT code's match a calculation with all the electrons."}, "notes": ["Sites are numbered by element in the order of the structure's list, and are given only where an element's atoms differ by 0.05 e or more.", "A Bader charge is not an oxidation state: in a salt it's usually smaller, and in an alloy it also counts how the atoms share the space.", "Our own script averages the atoms' charges, and gives any maximum of the density on a bond between two like atoms of a non-metal or metalloid to those atoms.", "Electrons between the atoms, as in an electride, count as an atom's unless the density has a maximum there.", "The values leave out spin–orbit coupling."], "structure": {"cell": {"a": 18.688, "b": 4.865, "c": 7.558, "beta": 91.53}, "sites": [["La", "4i", 0.0904, 0, 0.4737], ["La", "4i", 0.1444, 0, 0.9931], ["La", "4i", 0.2827, 0, 0.6719], ["La", "4i", 0.4875, 0, 0.2245], ["Ru", "2a", 0, 0, 0], ["Au", "4i", 0.3183, 0, 0.2678]], "relaxed_in": "r²SCAN", "starting_structure": "a calculated one from the Alexandria database"}, "values": {"mean_charges_e": {"La": 0.75, "Ru": -1.99, "Au": -2.02}, "charges_of_unlike_sites_e": {"La1": 0.39, "La2": 1.01, "La3": 0.77, "La4": 0.84}, "mean_basin_volumes_Å3": {"La": 29.7, "Ru": 31.9, "Au": 37.1}}, "ground_state": {"method": "r²SCAN", "program": "our DFT code", "energy_above_hull_meV_per_atom": 53, "magnetic_order": "none"}, "run_times": {"this_property": ["Our DFT code, r²SCAN single point with Bader charges (11 atoms, 288 k-points): 24 s on 16 vCPUs (AMD EPYC)."]}}